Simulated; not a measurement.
{"formula": "SrTiO3", "space_group": "P2_1/m", "property": "orbital make-up of the electronic states", "method": {"name": "r²SCAN, with Löwdin's projections of the states", "program": "our DFT code", "known_error": "In our tests on 61 crystals, our DFT code and VASP agreed within 0.05 eV on a centre and 1 point on a share nine times in ten, but another choice of orbitals often changes a share by 10 to 60% of itself, and typically moves a centre by 0.1 eV, or by 0.3 for an early metal's d and 0.7 for a metal's p."}, "notes": ["Our DFT code projects the states on free atoms' orbitals, made orthogonal by Löwdin's method, and our own script averages over energy, so counts and shares are approximate.", "A shell's centre is the mean energy of the middle 80% of its filled states, over all its element's atoms, and its marks are the means around their 10% and 90% points. Its count includes its share of the bonds, so a formally empty shell has one too.", "What a shell has below the lowest energy that is counted, as in the 2s bands of N, O and F, is left out, so its count can be short.", "Energies are from the valence-band top, and states are counted down to −12 eV. A shell may have gaps between its marks, so its centre is a mean and needn't be a level. Weight in a distant band can pull a mark far out, and the centre too.", "The shares of the highest filled and the lowest empty state are means over any states that are degenerate with them. Those within 0.3 eV can differ, since a flatter band nearby can outweigh that state.", "The rest of the states lies in shells that aren't named, such as most elements' outer s, or in no orbital, as between the atoms. Most metals' empty p shells aren't projected on, so their neighbours' counts and shares take in part of that weight.", "The empty d shell of Sr is projected on for the shares, and not for the counts.", "The d shell of Sr is wide enough to take in part of the neighbours' states, so its weight in the filled states can be too high.", "The remaining notes are on the crystal's structure and ground state.", "In a wide-gap oxide of Ti, V, Nb, Ta, Mo or W, the gap in r²SCAN is typically 0 to 15% below the measured edge of absorption, by our tests."], "caution": "The crystal's structure or ground state is in some doubt; see the notes after the results.", "structure": {"cell": {"a": 5.807, "b": 3.863, "c": 7.85, "beta": 111.88}, "sites": [["Sr", "2e", 0.0531, 0.25, 0.3073], ["Ti", "2e", 0.4811, 0.25, 0.8385], ["O", "2e", 0.1928, 0.25, 0.6422], ["O", "2e", 0.5648, 0.25, 0.1097], ["O", "2e", 0.7456, 0.25, 0.7814]], "relaxed_in": "r²SCAN", "starting_structure": "a calculated one from the Open Quantum Materials Database"}, "values": {"filled_shells": {"Ti 3d": {"electrons_per_atom": 2.0, "centre_eV": -2.27, "lower_mark_eV": -3.5, "upper_mark_eV": -1.1}, "O 2p": {"electrons_per_atom": 5.0, "centre_eV": -1.49, "lower_mark_eV": -3.1, "upper_mark_eV": -0.3}}, "shares_within_0.3_eV_of_the_valence_band_top_percent": {"O 2p": 94, "Ti 3d": 2, "Sr 4d": 2, "the rest": 2}, "shares_within_0.3_eV_of_the_conduction_band_bottom_percent": {"Ti 3d": 84, "O 2p": 11, "Sr 4d": 2, "the rest": 3}, "shares_of_the_highest_filled_state_percent": {"O 2p": 95, "Ti 3d": 2, "Sr 4d": 1, "the rest": 2}, "shares_of_the_lowest_empty_state_percent": {"Ti 3d": 84, "O 2p": 10, "Sr 4d": 5}}, "ground_state": {"method": "r²SCAN", "program": "our DFT code", "energy_above_hull_meV_per_atom": 82, "magnetic_order": "none"}, "notes_on_the_results": {"notes": ["The remaining notes are on the crystal's structure and ground state.", "The crystal lies 82 meV per atom above another structure of this formula, one from the Materials Project in space group I4/mcm."]}, "run_times": {"this_property": ["Our DFT code, r²SCAN single point with density of states, 2 runs (10 atoms, 140 k-points, 1,232-point k-mesh for the density of states): 15 to 18 s each on 16 vCPUs (AMD EPYC).", "Of these, the runs added for the analysis of the shells (methods run: r²SCAN) used 4.8 vCPU-minutes.", "Of these, the runs added for the analysis of the band edges (methods run: r²SCAN) used 4.0 vCPU-minutes.", "A calculation may also rest on runs that weren't added for it."]}}